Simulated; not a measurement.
{"step": "Al(CH3CH(CH2)CH3)3Cl* + Ni(tmeda)Cl* → Ni(CH3CH(CH2)CH3)(tmeda)Cl* + Al(CH3CH(CH2)CH3)2Cl*", "abbreviations": {"CH3CH(CH2)CH3": "isobutyl, C4H9", "tmeda": "tetramethylethylenediamine, C6H16N2"}, "face": "NiAl(100)", "about": "Part of a network of reactions for the thermal atomic layer deposition of NiAl on itself. The slab was cut from the crystal at rev-vdW-DF2's lattice (a = 2.881 Å), and is 8.6 Å thick, with its lowest 57% of atoms held and Al outermost. In rev-vdW-DF2 its surface energy is 26% above that of the lowest face that was tried, (110), at chemical potentials midway between those of the film's equilibria with its two neighbouring solids. In rev-vdW-DF2's tests of this slab with Cl, CO and an adatom, a finer k-mesh than the energies' moved an energy of adsorption by up to 0.02 eV (1.4%), a wider cell (where the site was the same) by 0.007 eV (0.4%), and more held layers by 0.03 eV (1.9%), where the percentages are of those energies' mean size.", "method": "Plane-wave PAW DFT in our DFT code. rev-vdW-DF2 made the structures and vibrations, from starts that learned potentials proposed, and r²SCAN+rVV10, optB88-vdW and RPBE are single points on those structures. optB88-vdW is close kin to rev-vdW-DF2, so their agreement shows little, and RPBE has no dispersion, so it binds large fragments too weakly. A star marks what is adsorbed. Each fragment is alone in its cell on a clean face, where a film that grows is crowded and rough. Energies are electronic, with no zero-point energy unless they say so. The slab is Al72Ni54, with its lowest 72 atoms held, in a cell of 1.49 nm² by 30 Å, with a dipole correction. Its k-mesh is 2×2 shifted for structures and 3×3 shifted for energies, which are extrapolated from a Gaussian smearing of 0.2 eV. Each energy had a search for lower electronic states. rev-vdW-DF2's also tested for a magnet, and the other methods have spin only where it found one. Wavenumbers are with the slab held still, so by the reduced mass the stretch of a bond to one of its atoms is too low, by up to about half where that atom is much the lighter. Reactants and products are each at their lowest found, and apart, from runs that aren't among those timed here. Atoms count as bonded within 1.22 times the sum of their covalent radii plus 0.1 Å, and hollows of different stacking aren't told apart.", "search": "The learned potential PET-MAD began 36 scans and 80 guesses with the bonds half made, and refined the lowest. Another learned potential climbed from 32 copies of the lowest tops. DFT tried 2 of the lowest paths, and a lower one may exist. Moves between sites and conformers are taken to be faster than the step. One calculator jumped between all these structures, which is the likely cause of any warning on its trajectory's energy.", "known_errors": ["Against 15 barriers of small molecules on Ru, Rh, Ir and NiAl, derived from measurements (three are those of functionals that match molecular beams, one of them RPBE), the mean absolute error was 0.41 eV (46% of the mean size) in rev-vdW-DF2, 0.50 (55%) in r²SCAN+rVV10, 0.35 (39%) in optB88-vdW and 0.16 (18%) in RPBE. On average rev-vdW-DF2 put the 7 from the gas 0.56 eV (77%) too low, the 5 splittings on the surface 0.29 eV (31%) too low and the 3 recombinations 0.28 eV (22%) too high. In rev-vdW-DF2, 29 differences between them of over 0.2 eV (0.87 on average) were 58% off, and 86% had the right sign. So rev-vdW-DF2 missed our pass mark (0.2 eV and 25%, with differences under 50% off and 85% right in sign). RPBE met it. Trends between faces are barely tested. No measured case had a halogen, a precursor or a large ligand, or was on Mo or a silicide.", "In all 26 whole reactions that were checked against tabulated enthalpies (of metal halides, carbonyls and RuO₄), all four methods put the way from the gaseous precursor to the film too far uphill, by a mean 1.6 to 1.9 eV a molecule (47% to 57% of the mean size). Their spread doesn't show this error, and how it's shared among the steps is unknown.", "A random 162 steps were searched again on PET-MAD alone, about three times as hard and from another seed. In rev-vdW-DF2 its top was over 0.1 eV lower (about 14% of a typical barrier) in 24, and that much higher in 11. Only 10 of the lower ones were converged saddles that lead to the products, and those were at most 0.5 eV lower.", "As a test of the program alone, VASP made r²SCAN+rVV10 single points on the same structures for 1099 steps of smaller fragments without spin. Its barriers differed from our DFT code's by a mean 0.004 eV (0.6% of their mean size), and by at most 0.03."], "outcome": "On the lowest proposed path DFT couldn't converge this step's saddle, so the barrier is only an estimate, which may be too high or too low. The top is no stationary point: DFT relaxed it with its reacting coordinates held where PET-MAD's path was highest, and with springs on any other bond within the adsorbate that was about to part. Its distances from the slab were held too, as a first relaxation slid away from that point or was otherwise unsound. ", "reaction_energy_eV": {"rev-vdW-DF2": 2.16, "r²SCAN+rVV10": 2.29, "optB88-vdW": 2.15, "RPBE": 2.2, "range": "0.14 eV, 6% of their mean size (0.14 eV without RPBE)", "signs": "agree"}, "in_rev-vdW-DF2": {"apart": {"Al(CH3CH(CH2)CH3)3Cl*": "C to 1 Al; Cl to 1 Al", "Ni(tmeda)Cl*": "Ni to 4 Al and 1 Ni; N to 1 Al; Cl to 1 Al", "Al(CH3CH(CH2)CH3)2Cl*": "Al to 1 Al; Cl to 1 Al", "Ni(CH3CH(CH2)CH3)(tmeda)Cl*": "Ni to 2 Al; Cl to 2 Al"}, "at_the_top": {"bonds_to_the_slab_Å": {"Al1–Al(s)": [3.14, 3.17], "C15–Al(s)": [2.2], "H19–Al(s)": [1.85], "Cl41–Al(s)": [2.38], "Ni42–Al(s)": [2.38, 2.41, 2.48, 2.55], "Ni42–Ni(s)": [2.76], "Cl67–Al(s)": [2.31]}, "own_bonds_Å": {"Al1–C2": 2.0, "C2–C5": 1.54, "C5–C7": 1.53, "C5–C11": 1.53, "C15–C18": 1.54, "C18–H19": 1.14, "C18–C20": 1.52, "C18–C24": 1.53, "Al1–C28": 2.01, "C28–C31": 1.54, "C31–C33": 1.53, "C31–C37": 1.53, "Al1–Cl41": 2.33, "C43–N47": 1.46, "N47–C48": 1.46, "N47–C52": 1.47, "C52–C55": 1.53, "Ni42–N58": 2.09, "C55–N58": 1.49, "N58–C59": 1.48, "N58–C63": 1.48, "Ni42–Cl67": 2.51}, "bader_charge_e": -3.28, "bader_charges_e": {"Al1": 1.8, "C2": -0.65, "C5": 0.09, "C7": 0.02, "C11": 0.03, "C15": -0.65, "C18": 0.02, "C20": 0.01, "C24": 0.01, "C28": -0.67, "C31": 0.09, "C33": 0.02, "C37": 0.02, "Cl41": -0.93, "Ni42": -0.95, "C43": 0.29, "N47": -0.96, "C48": 0.3, "C52": 0.32, "C55": 0.28, "N58": -0.93, "C59": 0.29, "C63": 0.29, "Cl67": -0.77}, "work_function_eV": {"clean": 4.24, "with_it": 3.3}, "d_band_centre_of_the_bonded_atoms_when_clean_eV": -1.97, "largest_move_of_a_slab_atom_Å": 0.46}}, "run_times": ["a search for a fragment's poses with the learned potential PET-MAD (167 atoms): 2,449 s on 16 vCPUs (Intel Xeon).", "a search for a step's saddles with the learned potential PET-MAD (193 atoms): 9,912 s on 16 vCPUs (Intel Xeon).", "rev-vdW-DF2 search for a saddle and its ends in our DFT code, with the learned potential PET-MAD choosing the steps (193 atoms): 3,162 s on 16 vCPUs (AMD EPYC).", "rev-vdW-DF2 relaxation of a slab in our DFT code (126 atoms): 69 s on 16 vCPUs (Intel Xeon).", "rev-vdW-DF2 single point on a slab in our DFT code, with a search for lower electronic states, 3 runs (126 to 193 atoms): 56 to 1,222 s each on 16 vCPUs (Intel Xeon).", "r²SCAN+rVV10 single point on a slab in our DFT code, with a search for lower electronic states, 2 runs (126 to 193 atoms): 351 to 862 s each on 16 vCPUs (AMD EPYC, Intel Xeon).", "optB88-vdW single point on a slab in our DFT code, with a search for lower electronic states, 2 runs (126 to 193 atoms): 136 to 435 s each on 16 vCPUs (AMD EPYC, Intel Xeon).", "RPBE single point on a slab in our DFT code, with a search for lower electronic states, 2 runs (126 to 193 atoms): 76 to 87 s each on 16 vCPUs (AMD EPYC).", "searches for saddles and their ends with a learned potential, and not DFT (193 atoms): 55 s on one shared H100.", "rev-vdW-DF2 relaxation of a held top in our DFT code, with the learned potential PET-MAD choosing the steps (193 atoms): 228 s on 16 vCPUs (AMD EPYC).", "rev-vdW-DF2 force constants of an adsorbate by finite differences in our DFT code, 12 runs (193 atoms): 971 to 2,342 s each on 16 vCPUs (AMD EPYC, Intel Xeon)."]}